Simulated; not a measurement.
{"formula": "CaPbMnCl6", "space_group": "P-31c", "property": "magnetic ground state among collinear orders", "method": {"name": "r²SCAN+U+rVV10 (U = 1.7 eV on Mn)", "program": "dft", "known_error": "On oxides and halides with a U in our tests, it told rightly whether a magnet has a net moment or is an antiferromagnet in 158 of 184, missed measured ordered moments by 0.3 μB on average, and gave an order to 10 of 11 that really have none. Its competing phases and elements may have used any of our builds. Put on one zero, their energies agreed within 0.13 meV per atom in nine of ten, but about one magnetic run in fifty ended in another state."}, "notes": ["The moments are spins alone, and a site's is that within a sphere whose radius is about 0.4 of its atom's shortest bond.", "The values with spin–orbit coupling rest on a further run, with no atom moved and the spins started along c. All the others leave it out.", "In our tests on five chlorides and bromides, the gap in r²SCAN with a U was up to 1.5 eV too narrow.", "With spin–orbit coupling a gap in r²SCAN+U+rVV10 is usually too narrow, so it needn't be nearer the real one than the gap without."], "caution": "Some of these results are doubtful; see the notes after them.", "values": {"magnetic_order": "antiferromagnetic", "kind_of_order_is_decided_in_this_method": true, "net_moment_μB_per_formula_unit": 0.0, "site_moments_μB": {"Mn": [4.5, -4.5]}, "with_spin_orbit": {"sizes_of_spin_moments_μB": {"Mn": 4.49}}, "without_it_on_the_same_k_points": {"sizes_of_spin_moments_μB": {"Mn": 4.5}}, "list_of_orders": [{"order": "the ground state's order (spins opposed in none of the Mn–Mn pairs at 6.77 Å and all at 7.26 Å)", "energy_meV_per_magnetic_atom": -0.9}, {"order": "spins opposed in 2/3 of the Mn–Mn pairs at 6.77 Å and 1/3 at 7.26 Å", "energy_meV_per_magnetic_atom": -0.9}, {"order": "spins opposed in 2/3 of the Mn–Mn pairs at 6.77 Å and half at 7.26 Å", "energy_meV_per_magnetic_atom": -0.5}, {"order": "spins opposed in none of the Mn–Mn pairs at 6.77 Å and half at 7.26 Å", "energy_meV_per_magnetic_atom": -0.4}, {"order": "parallel spins", "energy_meV_per_magnetic_atom": 0}]}, "structure": {"cell": {"a": 6.768, "c": 12.244}, "sites": [["Ca", "2c", "1/3", "2/3", 0.25], ["Pb", "2b", 0, 0, 0], ["Mn", "2d", "2/3", "1/3", 0.25], ["Cl", "12i", 0.0201, 0.3663, 0.6305]], "relaxed_in": "r²SCAN+U+rVV10 (U = 1.7 eV on Mn)", "starting_structure": "a calculated one from the Alexandria database"}, "ground_state": {"method": "r²SCAN+U+rVV10", "program": "dft", "energy_above_hull_meV_per_atom": 30}, "notes_on_the_results": {"notes": ["By their coarse meshes of k-points, the list's energies can be several meV off.", "The lowest orders that were compared lie within 1 meV per magnetic atom of each other, so in this method the crystal would order only below about 10 K, if at all, unless other pairs of spins couple more strongly.", "Spins are parallel out to 6.77 Å, and opposed in all of the Mn–Mn pairs at 7.26 Å and in all at 9.93 Å. The spins form alternating (001) layers, 6.1 Å apart. With its spins parallel, the net moment is 5.00 μB per formula unit, which counts the spin outside the spheres too.", "This is the lowest state found from six collinear starts. The list's distances and energies, per Mn, are from rougher runs with fewer k-points, on the structure relaxed from parallel spins. With the full k-points, and relaxed only where that promised a gain, this state lies 0.9 meV per Mn below parallel spins. Relaxing this order promised next to no gain, so its structure is the one to which the parallel start relaxed. The list leaves out further states, from −0.2 up."]}}